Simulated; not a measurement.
{"formula": "RbLuCdSe3", "space_group": "Cmcm", "property": "Bader charges", "method": {"name": "r²SCAN+rVV10, with Bader's analysis of the density", "program": "our DFT code", "known_error": "In our tests on over 100 crystals, our DFT code's and VASP's mean charges of an element differed by 0.01 e in the median, and by about 0.3 e at most, in perchlorates, where our DFT code's match a calculation with all the electrons."}, "notes": ["Sites are numbered by element in the order of the structure's list, and are given only where an element's atoms differ by 0.05 e or more.", "A Bader charge is not an oxidation state: in a salt it's usually smaller, and in an alloy it also counts how the atoms share the space.", "Our own script averages the atoms' charges, and gives any maximum of the density on a bond between two like atoms of a non-metal or metalloid to those atoms.", "The remaining notes are on the crystal's structure and ground state.", "The gap in r²SCAN+rVV10 is typically 20 to 30% too narrow, by our tests."], "structure": {"cell": {"a": 4.167, "b": 15.123, "c": 10.91}, "sites": [["Rb", "4c", 0, 0.2552, 0.25], ["Lu", "4a", 0, 0, 0], ["Cd", "4c", 0, 0.5433, 0.25], ["Se", "4c", 0, 0.9352, 0.25], ["Se", "8f", 0, 0.3752, 0.5423]], "relaxed_in": "r²SCAN+rVV10", "starting_structure": "a calculated one from the Open Quantum Materials Database"}, "values": {"mean_charges_e": {"Rb": 0.82, "Lu": 1.93, "Cd": 0.64, "Se": -1.13}, "charges_of_unlike_sites_e": {"Se1": -1.1, "Se2": -1.15}, "mean_basin_volumes_Å3": {"Rb": 28.3, "Lu": 14.8, "Cd": 19.5, "Se": 36.4}}, "ground_state": {"method": "r²SCAN+rVV10", "program": "our DFT code", "energy_above_hull_meV_per_atom": 30, "magnetic_order": "none"}, "run_times": {"this_property": ["Our DFT code, r²SCAN+rVV10 single point with Bader charges (12 atoms, 120 k-points): 66 s on 4 vCPUs (Intel Xeon)."]}}